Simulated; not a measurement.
{"formula": "Ba2Au2In", "space_group": "Cmmm", "property": "electric field gradients and quadrupole couplings", "method": {"name": "r²SCAN", "program": "dft", "known_error": "These runs use's own PAW data, which differ from the ground state's."}, "notes": ["The gradients are for atoms at rest. Vzz is the tensor's principal value of largest size. A coupling is the size of eQVzz/h, for the isotope's tabulated quadrupole moment Q (Stone, IAEA, INDC(NDS)-0833, 2021).", "Spin–orbit coupling is left out, which can move the gradients at and beside Au and In. In our tests it moved some heavy elements' by next to nothing, and Bi's in Bi₂Se₃ by over half."], "caution": "Some of these results are doubtful; see the notes after them.", "structure": {"cell": {"a": 4.666, "b": 15.745, "c": 4.322}, "sites": [["Ba", "4i", 0, 0.1295, 0], ["Au", "4j", 0, 0.3067, 0.5], ["In", "2c", 0.5, 0, 0.5]], "relaxed_in": "r²SCAN", "starting_structure": "a calculated one from the Alexandria database"}, "values": {"sites": {"Ba": {"Vzz_1e21_V_per_m2": 5.48, "asymmetry": 0.48, "isotope": "137Ba", "quadrupole_coupling_size_MHz": 31.3, "highest_NQR_line_MHz": 16.2}, "Au": {"Vzz_1e21_V_per_m2": 28.5, "asymmetry": 0.58, "Vzz_axis": "along c", "isotope": "197Au", "quadrupole_coupling_size_MHz": 377, "highest_NQR_line_MHz": 199}, "In": {"Vzz_1e21_V_per_m2": -4.52, "asymmetry": 0.97, "isotope": "115In", "quadrupole_coupling_size_MHz": 84.5, "highest_NQR_line_MHz": 12.9}}}, "ground_state": {"method": "r²SCAN", "program": "dft", "energy_above_hull_meV_per_atom": 30, "magnetic_order": "none"}, "notes_on_the_results": {"notes": ["By Löwdin's projections in the DFT code, Au's d orbitals hold 9.71 electrons, and dxy + dx²−y² − (dxz + dyz)/2 − dz² is 0.00, with z along the axis of Vzz. These counts move charge from anions to cations, so they compare only between sites with like neighbours, and to about 0.03 electron. A positive imbalance makes Vzz more positive, but uneven p orbitals, which aren't counted, often outweigh it.", "The gradient at Au is less sure than the known error says. Those of linear gold(I) were 11 to 38% too small, and those of square-planar gold(III) up to 1.9 mm/s off, most of all where the measured one is near zero.", "At Ba and In, a coarser mesh of k-points may change the gradient by up to a quarter, or by 0.04 × 10²¹ V/m² where it is small.", "Where the asymmetry is near 1, Vzz's sign and axis say little."]}, "run_times": {"this_property": ["r²SCAN single point with electric field gradients (5 atoms, 2,688 k-points): 48 s on 4 vCPUs (Intel Xeon).", "r²SCAN single point with electric field gradients on a coarser k-mesh as a check (5 atoms, 1,188 k-points): 32 s on 4 vCPUs (Intel Xeon).", "r²SCAN single point (5 atoms, 576 k-points): 25 s on 4 vCPUs (Intel Xeon).", "Together these used 7.0 vCPU-minutes."]}}